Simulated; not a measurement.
{"formula": "Ti3VZn4", "space_group": "Pmmm", "property": "relaxed structure and formation energy", "method": {"name": "r²SCAN", "program": "dft", "known_error": "On magnetic metals in our tests, it missed measured formation enthalpies by 0.08 eV per atom and volumes by 2% on average. Its competing phases and elements may have used any of our builds. Put on one zero, their energies agreed within 0.13 meV per atom in nine of ten, but about one magnetic run in fifty ended in another state."}, "notes": ["A learned potential took the relaxation's first steps, and DFT finished it. No distortion of lower symmetry was looked for, except any that an order of spins or orbitals brings, so the crystal may be unstable against one.", "The hull is built from a list of measured and predicted phases of these elements, in the same method. Most of those were relaxed by a learned potential and then loosely by DFT, which in a few left the potential's cell as it was.", "In our tests the cohesive energies of 22 transition metals missed by 0.4 eV per atom on average, and a compound carries its elements' errors in proportion.", "The states at the Fermi level are averaged over about 0.1 eV.", "A label such as Ti1 counts that element's sites, in the structure's order.", "The formation energy is relative to ω-Ti (lower in r²SCAN than its usual form), bcc V and hcp Zn.", "Our list of phases has no other structure of this formula, so none was compared.", "r²SCAN can give a metal moments that are too large, or that the real one lacks, and can choose the wrong order."], "caution": "Some of these results are doubtful; see the notes after them.", "values": {"formation_energy_eV_per_atom": -0.209, "energy_above_hull_meV_per_atom": 32, "cohesive_energy_eV_per_atom": 3.29, "band_gap_eV": 0.0, "states_at_fermi_level_per_eV_per_atom": 0.47, "unenhanced_sommerfeld_coefficient_mJ_per_K2_per_mol_of_atoms": 1.11, "density_g_per_cm3": 6.31, "volume_Å3_per_atom": 14.99, "magnetic_order": "antiferromagnetic", "kind_of_order_is_decided_in_this_method": true, "net_moment_μB_per_formula_unit": 0.0, "dimensions_of_bonding": 3, "is_polar": false, "nearest_neighbours_Å": {"Zn–Zn": 2.72, "Ti–V": 2.73, "Ti–Zn": 2.75, "Ti–Ti": 2.78}, "neighbours": {"Ti1": "4 Ti at 2.78 Å and 8 Zn (4 at 2.78 and 4 at 2.80 Å) [cuboctahedron]", "Ti2": "2 V at 2.73 Å, 8 Zn (2 at 2.75, 4 at 2.78 and 2 at 2.79 Å) and 2 Ti at 2.78 Å [cuboctahedron]", "V": "4 Ti at 2.73 Å and 8 Zn (4 at 2.74 and 4 at 2.78 Å) [cuboctahedron]", "Zn1": "8 Ti (4 at 2.78 and 4 at 2.79 Å) and 4 Zn at 2.78 Å [cuboctahedron]", "Zn2": "4 Zn at 2.72 Å, 4 Ti at 2.75 Å and 4 V at 2.78 Å [cuboctahedron]", "Zn3": "4 Zn (2 at 2.72 and 2 at 2.78 Å), 2 V at 2.74 Å and 6 Ti (4 at 2.78 and 2 at 2.80 Å) [cuboctahedron]"}, "shortest_distances_of_other_pairs_Å": {"V–V": 3.91}, "lowest_mixture_of_other_formulas": [{"formula": "TiZn", "space_group": "P4/mmm", "share_of_atoms": 0.5, "formation_energy_eV_per_atom": -0.263, "structure_is_by_analogy": true}, {"formula": "TiZn2", "space_group": "P6_3/mmc", "share_of_atoms": 0.375, "formation_energy_eV_per_atom": -0.29, "structure_is_from": "the Materials Project"}, {"formula": "V", "share_of_atoms": 0.125}], "energy_above_that_mixture_meV_per_atom": 32}, "structure": {"cell": {"a": 3.959, "b": 3.909, "c": 7.75}, "sites": [["Ti", "1a", 0, 0, 0], ["Ti", "2r", 0, 0.5, 0.2545], ["V", "1c", 0, 0, 0.5], ["Zn", "1f", 0.5, 0.5, 0], ["Zn", "1h", 0.5, 0.5, 0.5], ["Zn", "2s", 0.5, 0, 0.2558]], "relaxed_in": "r²SCAN", "before_relaxation": {"source": "a calculated one from the Alexandria database", "space_group": "Pmmm", "cell": {"a": 3.905, "b": 3.925, "c": 7.846}, "sites": [["Ti", "1a", 0, 0, 0], ["Ti", "2r", 0, 0.5, 0.2577], ["V", "1c", 0, 0, 0.5], ["Zn", "1f", 0.5, 0.5, 0], ["Zn", "1h", 0.5, 0.5, 0.5], ["Zn", "2s", 0.5, 0, 0.2552]]}}, "notes_on_the_results": {"notes": ["In its magnetic order, a distortion shifts atoms by up to 0.01 Å, which is averaged out in the structure that is given."]}, "run_times": {"relaxation_and_ground_state": ["The learned potential PET-OMat, first guess at the structure, which DFT may not use (8 atoms): 7 s on 4 vCPUs (AMD EPYC).", "r²SCAN single point, 8 runs (8 atoms): from 10 s (64 k-points, spin-polarised) to 32 s (384 k-points, spin-polarised, light settings) on 4 vCPUs (AMD EPYC), summing to 2.6 min.", "r²SCAN single point, 13 runs (spin-polarised): from 11 s to 32 s (both of those: 16 atoms, 192 k-points, light settings) on 16 vCPUs (AMD EPYC), summing to 4.2 min.", "r²SCAN relaxation, 4 runs (spin-polarised): from 17 s (8 atoms, 320 k-points, 6 steps) to 42 s (16 atoms, 400 k-points, 4 steps) on 16 vCPUs (AMD EPYC), summing to 1.9 min.", "r²SCAN single point with band energies (16 atoms, 400 k-points, bands at 164 k-points, spin-polarised): 61 s on 16 vCPUs (AMD EPYC).", "Together these used 2.1 vCPU-hours."]}}